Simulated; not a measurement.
{"what": "Modifying a surface, as before an etch: added HF, on bare diamond(100), with symmetric dimers (2×1)", "coverage": "4 HF molecules in the cell, which is 4.0 per nm², or 1/4 for each (1×1) cell of the unreconstructed face", "series": "The coverage changes, through 1, 4, 8, 12 and 16 in the cell.", "method": "Plane-wave PAW DFT in our DFT code, with a smooth cutoff centred on 570 eV, a Γ-centred 3×3 mesh, a dipole correction, and Gaussian smearing of 0.02 eV, extrapolated to zero. Slabs and gases were relaxed in r²SCAN+rVV10. RPBE, rev-vdW-DF2 and HSE06 are single points on the r²SCAN+rVV10 structures and lattice, and of those only rev-vdW-DF2 has dispersion. The cell keeps the untreated lattice, so a modified layer can be strained. Energies have no zero-point, thermal or spin–orbit terms, and none is a barrier. Each slab's energy had a search for lower electronic states, spin-polarised ones included (a lighter one in HSE06). Each gas is the lowest of a few shapes, in each functional's own lowest spin, which needn't be the measured ground state.", "starting_surface": "C₁₂₈H₁₆, over 101.2 Å². The slab was cut from the bulk crystal, with 8 atomic layers and a back of H-ended dimers. The lowest 3 layers and their H are held. In r²SCAN+rVV10 this slab is slightly lower with weak magnetic moments, which may be an artefact of the functional.", "search": "Basin hopping with short anneals, on the learned potentials PET-MAD-XS and PET-MAD-S (1.6), which have no spin, tried 10,637 structures, with the added atoms on the surface, in its bonds and beneath it. The lowest structures with other added elements were also tried here, first on a learned potential. The surface's own atoms could move, but none was added or lost. A structure didn't count if a molecule had come off (but for a hydride that hydrogen bonds hold), if two like added atoms had bonded, if one lay among the held atoms, or if it stood over 6 Å above the starting top. DFT calculated 16 of them and relaxed 15, with PET-MAD-S choosing the optimiser's steps. The lowest in this cell needn't be the real surface's form, nor one that it can reach.", "known_errors": "This kind's check against measurements passed for structures, and missed for energies and levels. In r²SCAN+rVV10, 25 bond lengths of adatoms on metals, Si and Ge were off by a mean 1.3% (0.03 Å), and the commonest site was right in all 30 layers, though for I on Ni(100) the lowest structure was a rebuilt one, and not the measured overlayer. It overbound H, O, Cl and I on metals by a mean 12% of the bond to the free atom (0.41 eV in 14 cases, against a mark of 8%), and by 28% in the four with a halogen. On those 14, rev-vdW-DF2 erred by 12% and RPBE by 5%. They take the lowest calculated coverage, which can be below the measured one. In r²SCAN+rVV10, eight changes of a work function, ionisation energy or electron affinity were off by a mean 38% (0.51 eV, against a mark of 25%), and 11 of 12 measured signs were right. The largest error was 87% (2.6 eV), for O on diamond, where the search found a rebuilt layer that the real surface needn't have. No binding energy was checked on a semiconductor. Against nine measured enthalpies of reactions among main-group gases, the bare electronic energies were off by a mean 2% (0.16 eV) in r²SCAN+rVV10, 8% in RPBE, 5% in rev-vdW-DF2 and 2% in HSE06. Against four of tungsten's fluorides, which also lack spin–orbit coupling, r²SCAN+rVV10 overbound by a mean 7% (0.9 eV). Removal energies haven't been checked against measurements, and aren't etch rates. They can jump by several eV between coverages, with how well the hole heals. Of about 1,600 whose remaining atoms another calculation also reached, a fifth were over 10% lower with the rest in its lowest known form. RPBE's removal energies can be far below the others'. In one test each on Si, TiN and HfO₂, relaxing the slabs in RPBE at its own volume raised them by 1, 5 and 19% (up to 0.65 eV), which closed under a fifth of that difference. A second search, twice as hard and from another seed, ended over 0.05 eV a cell above or below the first in 3 of 78 plain overlayers, and in 33 of 76 rebuilt layers. Those 33 differed by a median 3% of the mean reaction energy (0.04 eV), and four by over 10%. On the same structures and one k-point, VASP differed from our DFT code by a mean 0.7% in both 173 reaction energies (0.01 eV) and 100 removal energies (0.03 eV).", "lowest_structure_in_r²SCAN+rVV10": "The added atoms lie on the surface, and break none of its back bonds. Still whole: 0 of the 4 HF.", "reaction_energies_eV (negative is downhill)": [{"reaction": "HF(g) → HF(surface, split or whole)", "mean_from_the_starting_surface": {"r²SCAN+rVV10": -3.3, "RPBE": -2.73, "rev-vdW-DF2": -3.08, "HSE06": -3.21}, "methods_on_its_sign": "they agree", "mean_from_1_to_4_in_the_cell": {"r²SCAN+rVV10": -3.31, "RPBE": -2.74, "rev-vdW-DF2": -3.08, "HSE06": -3.22}}], "taking_off_an_atom": {"about": "The energy to take one atom of the surface into the gas, alone or with ligands from within 5 Å. PET-MAD-S ranked up to 12 unlike atoms that have enough within that reach, mostly with only their own and the nearest others, and DFT relaxed what the easiest of those left behind. That had no further search, so each value is an upper bound on its reaction's energy in this cell. A lone atom was taken from a modified site. Bonds and moves are net changes, since a like atom can drop into the hole. Only these products were tried.", "from_this_surface": [{"leaves_as": "CF(g)", "its_unpaired_electrons_in_r²SCAN+rVV10": 1, "energy_eV": {"r²SCAN+rVV10": 8.41, "RPBE": 7.87, "rev-vdW-DF2": 8.7, "HSE06": 8.77}, "methods_on_the_sign": "they agree", "bonds_cut": {"C–C": 3}, "its_ligands": "It had 1 of its 1 ligand already.", "atoms_tried": 7, "largest_move_of_the_rest_Å": 0.41, "doubts": ["Some of these results are doubtful; see the notes after them."], "notes_on_the_results": {"doubts": ["In r²SCAN+rVV10 the program warned of: unconfirmed state.", "In RPBE the program warned of: unconfirmed state.", "In rev-vdW-DF2 the program warned of: unconfirmed state."]}}, {"leaves_as": "CF₂(g)", "its_unpaired_electrons_in_r²SCAN+rVV10": 0, "energy_eV": {"r²SCAN+rVV10": 8.4, "RPBE": 7.39, "rev-vdW-DF2": 8.32, "HSE06": 8.51}, "methods_on_the_sign": "they agree", "bonds_cut": {"C–F": 2, "C–C": 3}, "its_ligands": "It had none of its 2 ligands, and took 2 from other atoms.", "atoms_tried": 6, "largest_move_of_the_rest_Å": 0.49}, {"leaves_as": "CF₄(g)", "its_unpaired_electrons_in_r²SCAN+rVV10": 0, "energy_eV": {"r²SCAN+rVV10": 12.6, "RPBE": 11.74, "rev-vdW-DF2": 13.1, "HSE06": 12.82}, "methods_on_the_sign": "they agree", "bonds_cut": {"C–F": 4, "C–C": 4}, "net_bonds_gained_by_the_rest": {"C–C": 1}, "its_ligands": "It had none of its 4 ligands, and took 4 from other atoms.", "atoms_tried": 1, "largest_move_of_the_rest_Å": 0.53, "with_the_rest_in_its_lowest_known_form": {"about": "Another calculation reached a lower structure of the remaining atoms, by taking CH₄ off the surface with added H (8 in the cell). Getting there from this one may take several hops, which weren't calculated.", "energy_eV": {"r²SCAN+rVV10": 8.68, "RPBE": 7.82, "rev-vdW-DF2": 9.01, "HSE06": 8.84}}}], "from_the_starting_surface": [{"leaves_as": "C(g)", "its_unpaired_electrons_in_r²SCAN+rVV10": 2, "energy_eV": {"r²SCAN+rVV10": 9.87, "RPBE": 9.75, "rev-vdW-DF2": 10.45, "HSE06": 10.34}, "methods_on_the_sign": "they agree", "bonds_cut": {"C–C": 3}, "atoms_tried": 3, "largest_move_of_the_rest_Å": 0.55, "doubts": ["Some of these results are doubtful; see the notes after them."], "notes_on_the_results": {"doubts": ["In r²SCAN+rVV10 the program warned of: unconfirmed state.", "In RPBE the program warned of: unconfirmed state.", "In rev-vdW-DF2 the program warned of: unconfirmed state."]}}]}, "the_modified_layer": {"about": "All in r²SCAN+rVV10, as means over each group. For the surface's own atoms, two numbers are the values before and after the modification. Bonds are judged by distance. A back bond joins two of the starting surface's atoms, other than H and terminal groups, and counts as broken once it's 25% longer or another atom has gone into it. ICOHP (more negative for a stronger covalent bond, and not a bond energy) and the bond order ICOBI come from our DFT code's own, still provisional projection, and compare only between bonds of the same elements. Bader's charges are left out where their basins are in doubt. Löwdin's depend on the projection, and show only trends.", "added_atoms": [{"atoms": "4 F, bonded to 1 C", "height_over_those_Å": 1.25, "Bader_charge_e": -0.68, "Löwdin_charge_e": -0.28, "F–C": {"length_Å": 1.377, "ICOHP_eV": -11.95, "ICOBI": 0.87}}, {"atoms": "4 H, bonded to 1 C", "height_over_those_Å": 1.02, "Bader_charge_e": 0.06, "Löwdin_charge_e": 0.22, "H–C": {"length_Å": 1.09, "ICOHP_eV": -8.31, "ICOBI": 0.9}}], "lowest_and_highest_added_atom_over_the_starting_top_Å": [1.15, 1.33], "mean_distance_to_the_nearest_like_added_atom_Å": {"H": 5.03, "F": 5.03}, "the_surface's_atoms": [{"atoms": "4 C, bonded to 1 F of the added atoms", "rise_Å": 0.1, "Bader_charge_e": [-0.04, 0.6], "change_of_Löwdin_charge_e": 0.34, "size_of_the_Hirshfeld_moment_μB": [0.26, 0], "back_bonds_an_atom": {"before": 3.0, "kept": 3.0}, "kept_back_bonds": {"to": "C", "length_Å": [1.47, 1.556], "ICOHP_eV": [-12.84, -10.39], "ICOBI": [1.186, 0.939]}}, {"atoms": "4 C, bonded to 1 H of the added atoms", "rise_Å": 0.13, "Bader_charge_e": [-0.04, 0.03], "change_of_Löwdin_charge_e": -0.15, "size_of_the_Hirshfeld_moment_μB": [0.26, 0], "back_bonds_an_atom": {"before": 3.0, "kept": 3.0}, "kept_back_bonds": {"to": "C", "length_Å": [1.469, 1.558], "ICOHP_eV": [-12.84, -10.24], "ICOBI": [1.184, 0.951]}}], "broken_back_bonds_in_the_cell": 0, "the_cell's_net_and_summed_absolute_moments_μB": {"before": [0.0, 4.2]}}, "levels_eV": {"about": "The edges are the highest filled and lowest empty levels on the mesh, from the vacuum over the top face. The whole slab's are often states of its untreated back, so the upper half's take only levels with a third or more of their weight above about the starting slab's middle, and can jump by 1 eV or more as a level crosses that share. They are a thin slab's, which may be surface states, and aren't the bulk's ionisation energy or electron affinity.", "edges": {"r²SCAN+rVV10": {"before": {"whole_slab": [-5.97, -4.09], "upper_half": [-5.97, -4.09]}, "after": {"whole_slab": [-6.35, -3.83], "upper_half": [-6.35, -3.83]}}, "HSE06": {"before": {"whole_slab": [-6.35, -3.8], "upper_half": [-6.35, -3.8]}, "after": {"whole_slab": [-6.83, -3.37], "upper_half": [-6.83, -3.37]}}}, "rise_of_the_vacuum_level_over_the_held_atoms'_potential": {"r²SCAN+rVV10": -0.17, "RPBE": -0.26, "rev-vdW-DF2": -0.28, "HSE06": -0.17}}, "other_structures": {"others_that_r²SCAN+rVV10_relaxed_to_within_0.01_to_0.2_eV_a_cell": 5, "some_with_other_sites_or_bonds (which needn't be the next lowest)": [{"r²SCAN+rVV10_energy_above_this_one_eV_a_cell": 0.7, "added_atoms": "4 F bonded to 1 C; 4 H bonded to 1 C. Broken bonds of the surface's own: 8. New ones: 8."}]}, "structure": {"about": "Relaxed in r²SCAN+rVV10, in Cartesian Å, and without its 64 deepest atoms.", "cell": [[10.062, 0.0, 0.0], [0.0, 10.062, 0.0], [0.0, 0.0, 27.0]], "added": ["F 0.00 6.18 10.36", "F 2.52 1.15 10.36", "F 7.55 1.15 10.36", "F 5.03 6.18 10.36", "H 7.55 3.73 10.18", "H 2.52 3.73 10.18", "H 5.03 8.76 10.18", "H 0.00 8.76 10.18"], "others": ["C 7.55 3.35 9.16", "C 2.52 3.35 9.16", "C 5.03 8.38 9.16", "C 0.00 8.38 9.16", "C 5.03 6.77 9.12", "C 7.55 1.74 9.12", "C 0.00 6.77 9.12", "C 2.52 1.74 9.12", "C 0.00 3.23 8.99", "C 5.03 3.23 8.99", "C 7.55 8.26 8.99", "C 2.52 8.26 8.99", "C 5.03 1.85 8.99", "C 7.55 6.88 8.99", "C 0.00 1.85 8.99", "C 2.52 6.88 8.99", "C 6.30 3.71 8.34", "C 8.79 3.71 8.34", "C 3.76 3.71 8.34", "C 1.27 3.71 8.34", "C 6.27 8.74 8.34", "C 1.24 8.74 8.34", "C 3.79 8.74 8.34", "C 8.82 8.74 8.34", "C 6.30 1.38 8.31", "C 8.82 6.41 8.31", "C 3.78 6.41 8.31", "C 6.28 6.41 8.31", "C 1.25 6.41 8.31", "C 1.27 1.38 8.31", "C 3.76 1.38 8.31", "C 8.79 1.38 8.31", "C 6.29 5.04 7.52", "C 1.26 5.04 7.52", "C 3.77 5.04 7.52", "C 8.80 5.04 7.52", "C 6.29 0.01 7.52", "C 8.80 0.01 7.52", "C 1.26 0.01 7.52", "C 3.77 0.01 7.52", "C 6.31 2.57 7.29", "C 3.75 2.57 7.29", "C 6.26 7.60 7.29", "C 8.78 2.57 7.29", "C 1.28 2.57 7.29", "C 8.83 7.60 7.29", "C 1.23 7.60 7.29", "C 3.80 7.60 7.29", "C 5.03 5.04 6.59", "C 0.00 5.04 6.59", "C 7.55 0.01 6.59", "C 2.52 0.01 6.59", "C 7.55 5.04 6.59", "C 2.52 5.04 6.59", "C 5.03 0.01 6.59", "C 0.00 0.01 6.59", "C 5.03 2.56 6.46", "C 7.55 7.59 6.46", "C 0.00 2.56 6.46", "C 2.52 7.59 6.46", "C 7.55 2.56 6.43", "C 5.03 7.59 6.43", "C 2.52 2.56 6.43", "C 0.00 7.59 6.43", "C 7.55 6.29 5.69", "C 2.52 6.29 5.69", "C 5.03 1.26 5.68", "C 0.00 1.26 5.68", "C 5.03 6.29 5.68", "C 0.00 6.29 5.68", "C 7.55 1.26 5.68", "C 2.52 1.26 5.68", "C 5.03 3.82 5.57", "C 0.00 3.82 5.57", "C 7.55 8.85 5.57", "C 2.52 8.85 5.57", "C 7.55 3.82 5.56", "C 2.52 3.82 5.56", "C 5.03 8.85 5.56", "C 0.00 8.85 5.56"]}, "run_times": ["r²SCAN+rVV10 relaxation of the starting surface in our DFT code, with other functionals' single points (144 atoms): 2,129 s on 16 vCPUs (AMD EPYC).", "r²SCAN+rVV10 relaxations of a gas in our DFT code, with other functionals' single points, 5 runs (1 to 5 atoms): 85 to 1,851 s each on 8 vCPUs (AMD EPYC).", "relaxations with the treatment undone, on the learned potential PET-MAD-S (1.6): 45 s on 16 vCPUs (AMD EPYC 9755).", "r²SCAN+rVV10 relaxations of the surfaces that products leave behind, in our DFT code, with other functionals' single points, 2 runs (143 to 149 atoms): 2,890 to 22,658 s each on 16 vCPUs (AMD EPYC, AMD EPYC 9755).", "HSE06 single points in our DFT code, from r²SCAN+rVV10's states (143 atoms): 88 s on one H200.", "basin hopping on the learned potentials PET-MAD-XS and PET-MAD-S (1.6), 2 runs (152 atoms): 4,197 to 5,862 s each on 16 vCPUs (AMD EPYC).", "r²SCAN+rVV10 relaxations of a coverage's candidates in our DFT code, with other functionals' single points (152 atoms): 14,916 s on 16 vCPUs (AMD EPYC).", "relaxations with a learned potential, and not DFT (152 atoms): 2 s on one shared H100.", "HSE06 single points in our DFT code, from r²SCAN+rVV10's states (149 atoms): 246 s on one H100.", "a look for atoms to remove, on the learned potential PET-MAD-S (1.6): 96 s on 16 vCPUs (AMD EPYC 9755)."]}